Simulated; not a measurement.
{"formula": "AlN", "space_group": "F-43m", "property": "relaxed structure and ground state", "method": {"name": "optB88-vdW", "program": "VASP 6.6.1", "in_general": "The crystal is relaxed with density functional theory in VASP, a plane-wave PAW code, using optB88-vdW, a nonlocal van der Waals functional, with spin. DFT starts from a learned potential's guess (PET-MAD or PET-OMat) where that lies near the starting structure, and from the starting structure too where the guess goes far. A few collinear magnetic orders are tried wherever a moment survives, and the relaxation keeps the starting symmetry unless such an order lowers it. All this is at 0 K, for perfectly ordered crystals, without zero-point energy, spin–orbit coupling or a Hubbard U. VASP gives the energies, forces and stresses, and our own optimiser moves the atoms and the cell, with the stress corrected for the finite cutoff."}, "values": {"volume_Å3_per_atom": 10.61, "density_g_per_cm3": 3.21, "formation_energy_eV_per_atom": -1.646, "band_gap_eV": 3.48, "least_direct_gap_eV": 4.2, "magnetic_order": "none"}, "structure": {"cell": {"a": 4.395}, "sites": [["Al", "4a", 0, 0, 0], ["N", "4c", 0.25, 0.25, 0.25]], "relaxed_in": "optB88-vdW", "starting_structure": "a calculated one from the Materials Cloud three-dimensional crystals database, as copied in the data set Massive Atomic Diversity", "before_relaxation": {"space_group": "F-43m", "cell": {"a": 4.378}, "sites": [["Al", "4a", 0, 0, 0], ["N", "4c", 0.25, 0.25, 0.25]]}}, "notes_on_the_results": {"notes": ["Relaxed AlN: space group F-43m, 2 atoms in the primitive cell, 10.61 Å³ per atom, 3.21 g/cm³", "Neighbours: Al has 4 N at 1.90 Å [AlN₄ tetrahedron]. N has 4 Al at 1.90 Å. The shortest Al–Al distance is 3.11 Å.", "Formation energy: −1.646 eV per atom, from fcc Al (space group Fm-3m) and N₂ molecules.", "Magnetism: no moments survive from a start with parallel spins.", "Band gap (optB88-vdW): 3.48 eV, indirect, from Γ to X. The least direct gap is 4.20 eV, at Γ."]}, "run_times": {"this_calculation": ["VASP, optB88-vdW single point, 2 runs (2 atoms): 7 s (6×6×6 k-mesh, spin-polarised, light settings) and 10 s (10×10×10 k-mesh) on 16 vCPUs (Intel Xeon).", "The learned potential PET-OMat, finite-difference Hessian to precondition DFT's relaxation (2 atoms): 7 s on 4 vCPUs (AMD EPYC).", "VASP, optB88-vdW relaxation (2 atoms, 6×6×6 k-mesh, 3 steps): 61 s on 16 vCPUs (AMD EPYC).", "VASP, optB88-vdW single point with band energies (2 atoms, 432 k-points, bands at 120 k-points): 14 s on 16 vCPUs (AMD EPYC).", "Together these used 25 vCPU-minutes."]}}